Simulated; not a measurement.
{"formula": "Rb2CeNb2O7", "space_group": "Cmcm", "property": "Bader charges", "method": {"name": "r²SCAN+U (U = 1 eV on Ce), with Bader's analysis of the density", "program": "our DFT code", "known_error": "In our tests on over 100 crystals, our DFT code's and VASP's mean charges of an element differed by 0.01 e in the median, and by about 0.3 e at most, in perchlorates, where our DFT code's match a calculation with all the electrons."}, "notes": ["Sites are numbered by element in the order of the structure's list, and are given only where an element's atoms differ by 0.05 e or more.", "A Bader charge is not an oxidation state: in a salt it's usually smaller, and in an alloy it also counts how the atoms share the space.", "Our own script averages the atoms' charges, and gives any maximum of the density on a bond between two like atoms of a non-metal or metalloid to those atoms.", "Electrons between the atoms, as in an electride, count as an atom's unless the density has a maximum there.", "The remaining notes are on the crystal's structure and ground state.", "r²SCAN+U can choose the wrong magnetic order, or give one to a crystal that really has none."], "caution": "The crystal's structure or ground state is in some doubt; see the notes after the results.", "values": {"mean_charges_e": {"Rb": 0.85, "Ce": 2.14, "Nb": 2.66, "O": -1.31}, "charges_of_unlike_sites_e": {"O1": -1.36, "O2": -1.31, "O3": -1.34, "O4": -1.25}, "mean_basin_volumes_Å3": {"Rb": 24.5, "Ce": 17.3, "Nb": 9.5, "O": 13.7}}, "structure": {"cell": {"a": 22.418, "b": 5.701, "c": 5.672}, "sites": [["Rb", "8g", 0.1921, 0.2331, 0.25], ["Ce", "4c", 0, 0.2395, 0.25], ["Nb", "8g", 0.093, 0.7485, 0.25], ["O", "4c", 0, 0.8053, 0.25], ["O", "8e", 0.088, 0, 0], ["O", "8e", 0.4281, 0, 0], ["O", "8g", 0.175, 0.7219, 0.25]], "relaxed_in": "r²SCAN+U (U = 1 eV on Ce)", "starting_structure": "a guess, made by putting other elements into another crystal's structure, and relaxing or resizing it with learned potentials"}, "ground_state": {"method": "r²SCAN+U", "program": "our DFT code", "energy_above_hull_meV_per_atom": 0, "magnetic_order": "antiferromagnetic", "kind_of_order_is_decided_in_this_method": false}, "notes_on_the_results": {"notes": ["The remaining notes are on the crystal's structure and ground state.", "The magnetic order is undecided, since the lowest states are too close to rank with confidence.", "The ground state's Fermi level lies about 1.2 eV above a gap of about 0.3 eV, with 2 electrons between them for every 24 atoms.", "The crystal comes out as a metal with its U, which suits insulators: a U favours moments, and an order of charges or orbitals that would open a gap can be missed."]}, "run_times": {"this_property": ["Our DFT code, r²SCAN+U single point with Bader charges (24 atoms, 280 k-points, spin-polarised): 8.1 min on 16 vCPUs (Intel Xeon)."]}}